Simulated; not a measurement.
{"formula": "Pb8O5(PO4)2", "space_group": "C2/m", "property": "orbital make-up of the electronic states", "method": {"name": "r²SCAN+rVV10, with Löwdin's projections of the states", "program": "our DFT code", "known_error": "In our tests on 61 crystals, our DFT code and VASP agreed within 0.05 eV on a centre and 1 point on a share nine times in ten, but another choice of orbitals often changes a share by 10 to 60% of itself, and typically moves a centre by 0.1 eV, or by 0.3 for an early metal's d and 0.7 for a metal's p."}, "notes": ["Our DFT code projects the states on free atoms' orbitals, made orthogonal by Löwdin's method, and our own script averages over energy, so counts and shares are approximate.", "A shell's centre is the mean energy of the middle 80% of its filled states, over all its element's atoms, and its marks are the means around their 10% and 90% points. Its count includes its share of the bonds, so a formally empty shell has one too.", "What a shell has below the lowest energy that is counted, as in the 2s bands of N, O and F, is left out, so its count can be short.", "Energies are from the valence-band top, and states are counted down to −12 eV, or −17 for Pb 6s. A shell may have gaps between its marks, so its centre is a mean and needn't be a level. Weight in a distant band can pull a mark far out, and the centre too.", "The shares of the highest filled and the lowest empty state are means over any states that are degenerate with them. Those within 0.3 eV can differ, since a flatter band nearby can outweigh that state.", "The rest of the states lies in shells that aren't named, such as most elements' outer s, or in no orbital, as between the atoms.", "These states are calculated without spin–orbit coupling, which would split Pb 6p.", "The remaining notes are on the crystal's structure and ground state.", "The gap in r²SCAN+rVV10 is typically 20 to 30% too narrow, by our tests.", "With spin–orbit coupling a gap in r²SCAN+rVV10 is usually too narrow, so it needn't be nearer the real one than the gap without."], "caution": "The crystal's structure or ground state is in some doubt; see the notes after the results.", "structure": {"cell": {"a": 10.632, "b": 10.152, "c": 14.323, "beta": 98.63}, "sites": [["Pb", "4i", 0.0681, 0, 0.2089], ["Pb", "4i", 0.1582, 0, 0.6151], ["Pb", "4i", 0.2441, 0, 0.9889], ["Pb", "4i", 0.4295, 0, 0.8001], ["Pb", "8j", 0.0925, 0.2546, 0.4095], ["Pb", "8j", 0.1899, 0.2414, 0.7969], ["P", "4g", 0, 0.2452, 0], ["P", "4i", 0.3436, 0, 0.4028], ["O", "4i", 0.2004, 0, 0.3614], ["O", "4i", 0.2281, 0, 0.8359], ["O", "4i", 0.3564, 0, 0.5113], ["O", "8j", 0.0289, 0.1425, 0.7094], ["O", "8j", 0.0728, 0.157, 0.9375], ["O", "8j", 0.0961, 0.3314, 0.0646], ["O", "8j", 0.0957, 0.3749, 0.634], ["O", "8j", 0.1919, 0.3564, 0.3069]], "relaxed_in": "r²SCAN+rVV10", "starting_structure": "a measured one from the Crystallography Open Database"}, "values": {"filled_shells": {"Pb 6s": {"electrons_per_atom": 1.7, "centre_eV": -5.78, "lower_mark_eV": -8.1, "upper_mark_eV": -0.8}, "Pb 6p": {"electrons_per_atom": 1.1, "centre_eV": -2.96, "lower_mark_eV": -6.4, "upper_mark_eV": -0.8}, "P 3p": {"electrons_per_atom": 1.1, "centre_eV": -5.35, "lower_mark_eV": -7.0, "upper_mark_eV": -3.3}, "O 2p": {"electrons_per_atom": 5.0, "centre_eV": -2.92, "lower_mark_eV": -6.6, "upper_mark_eV": -0.9}}, "shares_within_0.3_eV_of_the_valence_band_top_percent": {"O 2p": 65, "Pb 6s": 23, "Pb 6p": 10, "the rest": 2}, "shares_within_0.3_eV_of_the_conduction_band_bottom_percent": {"Pb 6p": 67, "O 2p": 8, "Pb 6s": 6, "the rest": 18}, "shares_of_the_highest_filled_state_percent": {"O 2p": 65, "Pb 6s": 24, "Pb 6p": 9, "the rest": 2}, "shares_of_the_lowest_empty_state_percent": {"Pb 6p": 70, "Pb 6s": 5, "O 2p": 5, "the rest": 20}}, "ground_state": {"method": "r²SCAN+rVV10", "program": "our DFT code", "energy_above_hull_meV_per_atom": 0, "magnetic_order": "none"}, "notes_on_the_results": {"notes": ["The remaining notes are on the crystal's structure and ground state.", "The ground state's band edges weren't searched for again with spin–orbit coupling, so its gap with that may be too wide."]}, "run_times": {"this_property": ["Our DFT code, r²SCAN+rVV10 single point with density of states (46 atoms, 48 k-points, 256-point k-mesh for the density of states): 6.2 min on 16 vCPUs (AMD EPYC)."]}}